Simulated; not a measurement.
{"formula": "LiMgInCl6", "space_group": "P-31c", "property": "spin–orbit splittings at the band edges", "method": {"name": "r²SCAN with spin–orbit coupling", "program": "dft", "known_error": "In our tests on 11 semiconductors with no atom heavier than tellurium, r²SCAN's split-off energies were typically 5% under the measured ones (in Carrier and Wei, arXiv:cond-mat/0403409), while its gaps are usually too narrow, and its spin splittings have had only one test against measurement (Sakano et al., arXiv:1205.3005)."}, "notes": ["The bands, and so the gap, were made self-consistent with spin–orbit coupling, with no atom moved.", "The crystal has an inversion, which with time reversal keeps every level twofold, so no band's spins are split.", "The remaining notes are on the crystal's structure and ground state.", "The gap of a halide in r²SCAN is typically 25 to 35% too narrow, by our tests."], "structure": {"cell": {"a": 6.357, "c": 11.705}, "sites": [["Li", "2b", 0, 0, 0], ["Mg", "2c", "1/3", "2/3", 0.25], ["In", "2d", "2/3", "1/3", 0.25], ["Cl", "12i", 0.0032, 0.3477, 0.1289]], "relaxed_in": "r²SCAN", "starting_structure": "a calculated one from the Alexandria database"}, "values": {"r²SCAN_gap_without_the_coupling_eV": 4.24, "r²SCAN_gap_with_the_coupling_eV": 4.23, "valence_top_at": "Γ", "conduction_bottom_at": "Γ", "valence_spin_splitting_meV": 0, "valence_spin_splitting_coefficient_α_eV_Å": 0, "conduction_spin_splitting_meV": 0, "conduction_spin_splitting_coefficient_α_eV_Å": 0}, "ground_state": {"method": "r²SCAN", "program": "dft", "energy_above_hull_meV_per_atom": 16, "magnetic_order": "none"}, "notes_on_the_results": {"notes": ["Without the coupling, neither edge is a threefold level that lies clear of the other bands, so no split-off energy is given."]}, "run_times": {"this_property": ["r²SCAN+SOC single point with band energies (18 atoms, 32 k-points, with a search for the band edges over many further k-points): 12 s on 16 vCPUs (Intel Xeon)."]}}